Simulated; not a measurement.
{"formula": "Ti2Ni2InSb", "space_group": "I-42d", "property": "large polarons", "method": {"name": "r²SCAN, by Fröhlich's model and Feynman's solution of it, from the band masses, the Born charges and the vibrations at Γ", "program": "dft", "known_error": "In our tests on six simple semiconductors and halides, the electrons' coupling lay within 20% of the value that follows from measurements in five (listed by Devreese, arXiv:cond-mat/0004497) and was half of it in CuCl (whose measured phonon we took from memory), and holes, edges of d or f bands and compounds of Pb, Bi or Po weren't tested."}, "notes": ["Spin–orbit coupling is left out. Where an edge is made of the levels of In or Sb, other than s levels, it can change that carrier's mass severalfold, and the other values change with the mass.", "Masses are in electron masses, at the polar phonons' energy from each band edge, and α is the Fröhlich coupling. The model leaves out short-range forces, which can trap a carrier whatever its α.", "Here k is in the reciprocal vectors of the cell that is given.", "The remaining notes are on the crystal's structure and ground state.", "In an intermetallic compound, boride, carbide or silicide of a transition metal, the gap in r²SCAN can be too wide as well as too narrow."], "caution": "Some of these results are doubtful; see the notes after them.", "structure": {"cell": {"a": 5.901, "c": 11.818}, "sites": [["Ti", "8c", 0, 0, 0.2461], ["Ni", "8d", 0.2599, 0.25, 0.125], ["In", "4a", 0, 0, 0], ["Sb", "4b", 0, 0, 0.5]], "relaxed_in": "r²SCAN", "starting_structure": "a calculated one from the Open Quantum Materials Database"}, "values": {"electron_frohlich_coupling": null, "electron_polaron_binding_meV": null, "electron_polaron_mass_m_e": null, "hole_frohlich_coupling": 0.289, "hole_polaron_binding_meV": 10, "hole_polaron_mass_m_e": 1.5, "mean_longitudinal_polar_phonon_meV": 35}, "ground_state": {"method": "r²SCAN", "program": "dft", "energy_above_hull_meV_per_atom": 0, "magnetic_order": "none"}, "notes_on_the_results": {"notes": ["ε∞ is 22.96 and ε₀ is 30.4, and 1/ε∞ − 1/ε₀, as a mean over directions, is 0.0106. The longitudinal polar modes that screen most lie at about 35 meV.", "Electrons, at Γ: the conductivity mass is 0.80, and α uses ⟨√m⟩² = 0.85. Summed over the polar modes, α is 0.19, and with a mean phonon of 35 meV the length √(ħ/2mω) is 11.3 Å. The polaron is bound by 6.8 meV, and its mass is 0.83. With the band's anisotropy, the coupling adds to the polaron's mass, to first order, as α = 0.21 would in a round band. By direction and band, the masses run from about 0.59 to 2.3 or more, so one mass stands for them only roughly. None of these numbers for the electrons counts as a value, since in r²SCAN another valley at a point near k = (0.07, 0, 1), or a flat stretch of the band, lies within 0.05 eV of their edge, and the model leaves that out.", "Holes, at Γ: the conductivity mass is 1.4, and α uses ⟨√m⟩² = 1.9, over 3 bands. Summed over the polar modes, α is 0.29, and with a mean phonon of 35 meV the length √(ħ/2mω) is 7.6 Å. The polaron is bound by 10.2 meV, and its mass is 1.5. By direction and band, the masses run from about 0.40 to 11 or more, so one mass stands for them only roughly.", "Each band within 0.12 eV of an edge is calculated out to 0.4 Å⁻¹ from it, and interpolated smoothly between the calculated directions. The conductivity mass is from the carriers' mean squared speed in those bands, by Boltzmann's weights. Their kT is set to two fifths of the phonons' energy, so that a parabolic band's current would be carried at that energy.", "For the coupling and the range of masses, a band is taken as a parabola in each direction, which understates α and the polaron's mass where it flattens further out. Where it doesn't reach the phonons' energy, the parabola is fitted where it comes nearest to that, and is rough. In the coupling, a split-off band counts by its Boltzmann factor at 300 K, or is left out if it's over 0.04 eV away and flat in some direction. A polaron's mass is the conductivity mass times the factor that Feynman's whole solution gives for the ellipsoid that best fits its band.", "With so narrow a calculated gap, ε∞ and a light band's mass can be far off, and the polarons' values with them.", "The remaining notes are on the crystal's structure and ground state.", "An estimate puts this formula's other structure higher. It rests on a stored DFT result in the DFT code's r²SCAN."]}, "run_times": {"this_property": ["r²SCAN DFPT Γ-point phonons, permittivity and Born charges with their ground state (12 atoms, 200 k-points, further k-points of its own for the field's response): 1.9 min on 16 vCPUs (AMD EPYC).", "r²SCAN single point with band energies, 4 runs (12 atoms, 147 k-points): from 15 s (bands at 7 k-points) to 29 s (bands at 49 k-points) on 4 vCPUs (AMD EPYC), summing to 81 s.", "r²SCAN single point with band energies (12 atoms, 147 k-points, bands at 169 k-points): 2.0 min on 4 vCPUs (Intel Xeon).", "Together these used 44 vCPU-minutes."]}}